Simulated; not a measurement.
{"formula": "Na2UF8", "space_group": "I4/mmm", "property": "point defect", "of": {"defect": "F vacancy"}, "method": {"name": "HSE06 supercell at one k-point, with the atoms held where r²SCAN left them after a search in PBEsol, and corrected for its size", "program": "VASP 6.6.1, with our DFT code for the band gap and the permittivities, and pydefect 0.10.1 for the correction", "known_error": "Seven anion vacancies' levels were 0.5 eV from measured ones on average."}, "notes": ["Charges from +1 to −1 were calculated, in a supercell of 55 atoms whose images lie 10.1 Å apart. There, at one mean-value k-point, away from Γ, VASP relaxed six defect structures with PBEsol, and then, with r²SCAN, the best at each charge that the defect held. A relaxation stops, often at its first step in the second functional, once it is predicted to gain under 4 meV more in the first or 8 meV in the second, and that gain is counted. One that runs out of steps may have up to 50 meV left. The size correction (after Kumagai and Oba) uses a static permittivity of 4.5 to 6.3 by axis.", "The remaining notes are on the crystal's structure and ground state.", "In our tests against measurement, r²SCAN bound uranium's fluorides and chlorides too strongly, by 0.06 to 0.24 eV per atom, and most at its highest valences.", "Where empty 5f levels set the gap, that in r²SCAN can be far narrower than a hybrid functional's, and we haven't tested it against measurement.", "With spin–orbit coupling a gap in r²SCAN is usually too narrow, so it needn't be nearer the real one than the gap without."], "caution": "Some of these results are doubtful; see the notes after them.", "values": {"host_band_gap_eV": 4.66, "stable_charges": [1, 0], "transition_levels": [{"charges": "+1/0", "above_valence_band_eV": 2.86, "below_conduction_band_eV": 1.81}]}, "structure": {"cell": {"a": 5.497, "c": 10.466}, "sites": [["Na", "4d", 0, 0.5, 0.25], ["U", "2a", 0, 0, 0], ["F", "16m", 0.2215, 0.2215, 0.1182]], "relaxed_in": "r²SCAN", "starting_structure": "a calculated one from the Materials Project"}, "ground_state": {"method": "r²SCAN", "program": "our DFT code", "energy_above_hull_meV_per_atom": 0, "magnetic_order": "none"}, "notes_on_the_results": {"notes": ["VASP then ran HSE06 on two of the defect's structures and on the perfect cell, with the atoms held. Those are the states that were stable in r²SCAN or might become so, and the hybrid hasn't tested any other charge. The valence-band top is the perfect cell's highest level, moved by r²SCAN's step from its k-point to the true top, and the gap of 4.7 eV is HSE06's by our DFT code. These values leave out spin–orbit coupling, which narrows the ground state's gap by 0.18 eV.", "As the Fermi level rises through the gap, the defect's charge goes from +1 to 0. (+1/0) lies 2.86 eV above the valence-band top and 1.81 eV below the conduction-band bottom. No negative state was found to be stable in the gap.", "Counting from the valence-band top, the study from r²SCAN's energies, in the same gap, has (+1/0) at 3.20 eV.", "At a charge of +1, its nearest U (at first 2.12 Å away) moves about 0.1 Å outwards, its 2 nearest Na (at first 2.39 Å away) move about 0.25 Å outwards, and its 3 nearest F (at first 2.43 to 2.47 Å away) move by 0.3 to 0.7 Å inwards. At a charge of 0, with one unpaired electron and 93% of the atoms' spin on one U, its nearest U (at first 2.12 Å away) moves about 0.1 Å outwards, its 2 nearest Na (at first 2.39 Å away) move about 0.25 Å outwards, and its 3 nearest F (at first 2.43 to 2.47 Å away) move by up to 0.1 Å outwards and 0.8 Å inwards.", "Much of the conduction-band bottom lies on U, whose 5f levels r²SCAN misplaces, so the defect's levels are less sure than usual.", "HSE06 often makes so wide a gap too narrow, by a few tenths of an eV or, in the widest, by over 2 eV, so levels may lie further from one edge or both than is given, and one just inside the true gap may be missed."]}, "run_times": {"this_property": ["Our DFT code, r²SCAN single point (11 atoms, 75 k-points): 13 s on 4 vCPUs (Intel Xeon).", "Our DFT code, HSE06 single point with band energies (11 atoms, 32 k-points, bands at 1 k-point): 14 s on 16 vCPUs (AMD EPYC).", "Our DFT code, r²SCAN single point with band energies (11 atoms, 147 k-points, bands at 4 k-points): 9 s on 4 vCPUs (Intel Xeon).", "Our DFT code, r²SCAN DFPT Γ-point phonons, permittivity and Born charges with their ground state (11 atoms, 75 k-points): 88 s on 16 vCPUs (AMD EPYC).", "pydefect, finite-size charge corrections, 6 runs: 2 to 3 s each on 4 vCPUs, summing to 13 s.", "Its runs, timed or not, include those on the perfect crystal, and the semilocal search for the defect's structures."]}}